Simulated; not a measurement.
{"formula": "C13H11NSSe", "space_group": "P-1", "property": "band gap", "method": {"name": "HSE06, without phonons or spin–orbit coupling, but for the values that name the coupling", "program": "dft", "known_error": ""}, "notes": ["Coordinates of k are in the reciprocal axes of the conventional cell."], "structure": {"cell": {"a": 8.553, "b": 8.679, "c": 9.138, "alpha": 75.76, "beta": 70.74, "gamma": 62.7}, "sites": [["C", "2i", 0.1215, 0.1902, 0.4589], ["C", "2i", 0.1222, 0.0655, 0.5956], ["C", "2i", 0.1312, 0.9571, 0.708], ["C", "2i", 0.1865, 0.3298, 0.8052], ["C", "2i", 0.1897, 0.4803, 0.8238], ["C", "2i", 0.2282, 0.1835, 0.9179], ["C", "2i", 0.2333, 0.4908, 0.9561], ["C", "2i", 0.2722, 0.6548, 0.0932], ["C", "2i", 0.2729, 0.189, 0.0471], ["C", "2i", 0.2757, 0.3427, 0.071], ["C", "2i", 0.3153, 0.517, 0.2153], ["C", "2i", 0.3164, 0.3605, 0.2024], ["C", "2i", 0.3598, 0.7543, 0.3367], ["H", "2i", 0.0364, 0.3242, 0.4862], ["H", "2i", 0.0768, 0.1646, 0.372], ["H", "2i", 0.1473, 0.8565, 0.806], ["H", "2i", 0.1549, 0.3216, 0.7026], ["H", "2i", 0.1617, 0.5933, 0.7372], ["H", "2i", 0.2267, 0.0652, 0.9004], ["H", "2i", 0.2228, 0.8538, 0.3378], ["H", "2i", 0.2684, 0.7797, 0.0997], ["H", "2i", 0.3094, 0.075, 0.1319], ["H", "2i", 0.4036, 0.7662, 0.4311], ["H", "2i", 0.4559, 0.768, 0.2268], ["N", "2i", 0.2334, 0.6429, 0.9703], ["Se", "2i", 0.3756, 0.1703, 0.3639], ["S", "2i", 0.3655, 0.538, 0.3786]], "relaxed_in": "r²SCAN+rVV10", "starting_structure": "a measured one from the Crystallography Open Database"}, "values": {"band_gap_eV": 3.02, "gap_type": "indirect", "valence_top_at": "zone-boundary point k = (0.5, 0.5, 0.5)", "conduction_bottom_at": "zone-boundary point k = (0.5, 0, 0)", "least_direct_gap_eV": 3.05, "least_direct_gap_at": "zone-boundary point k = (0.5, 0.5, 0.5)", "band_gap_with_spin_orbit_eV": 3.02}, "ground_state": {"method": "r²SCAN+rVV10", "program": "dft", "energy_above_hull_meV_per_atom": 273, "band_gap_eV": 2.29, "magnetic_order": "none"}, "notes_on_the_results": {"notes": ["Spin–orbit coupling doesn't change the gap in r²SCAN on this structure, and so is taken not to change HSE06's."]}, "run_times": {"this_property": ["HSE06 single point with band energies (54 atoms, 3×3×3 k-mesh, bands at 8 k-points): 52 s on 32 vCPUs (Intel Xeon).", "r²SCAN single point, 2 runs (54 atoms): 10 s (3×3×3 k-mesh) and 38 s (80 k-points) on 16 vCPUs (Intel Xeon).", "r²SCAN single point with band energies, 2 runs (54 atoms, 3×3×3 k-mesh): 32 s (bands at 97 k-points) and 46 s (bands at 76 k-points) on 16 vCPUs (Intel Xeon).", "r²SCAN+SOC single point with band energies (54 atoms, 3×3×3 k-mesh, with a search for the band edges over many further k-points): 32 s on 16 vCPUs (Intel Xeon).", "Together these used 70 vCPU-minutes.", "Of these, the runs added for a study of the band edges with spin–orbit coupling (methods run: r²SCAN, r²SCAN+SOC) used 42 vCPU-minutes.", "A calculation may also rest on runs that weren't added for it."]}}